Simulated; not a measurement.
{"formula": "YCu2Sb2O4Se2", "space_group": "I4/mmm", "property": "electric field gradients and quadrupole couplings", "method": {"name": "r²SCAN+rVV10", "program": "dft", "known_error": "In our tests on 74 crystals, 83 quadrupole couplings of various elements lay typically 10% from the measured ones, and within 25% four times in five, though small ones can be far off."}, "notes": ["The gradients are for atoms at rest. Vzz is the tensor's principal value of largest size. A coupling is the size of eQVzz/h, for the isotope's tabulated quadrupole moment Q (Stone, IAEA, INDC(NDS)-0833, 2021).", "Spin–orbit coupling is left out, which can move the gradients at and beside Sb. In our tests it moved some heavy elements' by next to nothing, and Bi's in Bi₂Se₃ by over half."], "caution": "Some of these results are doubtful; see the notes after them.", "values": {"sites": {"Y": {"Vzz_1e21_V_per_m2": -4.11, "asymmetry": 0.0}, "Cu": {"Vzz_1e21_V_per_m2": 1.62, "asymmetry": 0.0, "Vzz_axis": "along c", "isotope": "63Cu", "quadrupole_coupling_size_MHz": 8.63, "highest_NQR_line_MHz": 4.31}, "Sb": {"Vzz_1e21_V_per_m2": -18.0, "asymmetry": 0.0, "isotope": "121Sb", "quadrupole_coupling_size_MHz": 236, "highest_NQR_line_MHz": 70.8}, "O": {"Vzz_1e21_V_per_m2": 7.73, "asymmetry": 0.9, "isotope": "17O", "quadrupole_coupling_size_MHz": 4.79, "highest_NQR_line_MHz": 1.29}, "Se": {"Vzz_1e21_V_per_m2": -3.33, "asymmetry": 0.0}}}, "structure": {"cell": {"a": 3.769, "c": 24.354}, "sites": [["Y", "2a", 0, 0, 0], ["Cu", "4d", 0, 0.5, 0.25], ["Sb", "4e", 0, 0, 0.3997], ["O", "8g", 0, 0.5, 0.0574], ["Se", "4e", 0, 0, 0.1868]], "relaxed_in": "r²SCAN+rVV10", "starting_structure": "a calculated one from the Open Quantum Materials Database"}, "ground_state": {"method": "r²SCAN+rVV10", "program": "dft", "energy_above_hull_meV_per_atom": 10, "magnetic_order": "none"}, "notes_on_the_results": {"notes": ["By Löwdin's projections, Cu's d orbitals hold 9.74 electrons, and dxy + dx²−y² − (dxz + dyz)/2 − dz² is +0.06, with z along the axis of Vzz. These counts move charge from anions to cations, so they compare only between sites with like neighbours, and to about 0.03 electron. A positive imbalance makes Vzz more positive, but uneven p orbitals, which aren't counted, often outweigh it.", "At Y, Sb, O and Se, a coarser mesh of k-points may change the gradient by up to a quarter, or by 0.04 × 10²¹ V/m² where it is small.", "Where the asymmetry is near 1, Vzz's sign and axis say little."]}, "run_times": {"this_property": ["r²SCAN+rVV10 single point with electric field gradients (11 atoms, 1,152 k-points): 15 s on 16 vCPUs (AMD EPYC).", "r²SCAN+rVV10 single point with electric field gradients (11 atoms, 484 k-points): 22 s on 4 vCPUs (AMD EPYC).", "r²SCAN+rVV10 single point (11 atoms, 484 k-points): 31 s on 4 vCPUs (AMD EPYC).", "Together these used 7.5 vCPU-minutes."]}}